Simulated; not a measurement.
{"formula": "LaAuO2", "space_group": "P6_3/mmc", "property": "lattice thermal conductivity", "of": {"temperature_K": 300}, "method": {"name": "the phonons' Boltzmann equation by relaxation times, with three-phonon and isotope scattering, and wave-like tunnelling between branches, on forces from r²SCAN", "program": "The DFT code and phono3py 4.13, with our own scripts for the force constants", "known_error": "In our tests near 300 K, some in PBEsol, crystals that were too anharmonic for this method or had imaginary modes came out at 0.3 to 4 times the measured value."}, "notes": ["The crystal is taken as perfectly ordered, and any mixing of its elements on one kind of site, as in a solid solution, would usually lower the conductivity, and greatly if their masses differ widely.", "The values leave out spin–orbit coupling.", "The remaining notes are on the crystal's structure and ground state.", "In our tests on compounds of Rh, Ir, Pd, Pt or Au with oxygen or a halogen, the gap in r²SCAN was typically 30 to 50% narrower than HSE06's, which may itself be too wide.", "With spin–orbit coupling a gap in r²SCAN is usually too narrow, so it needn't be nearer the real one than the gap without."], "caution": "Some of these results are doubtful; see the notes after them.", "values": {"conductivity_W_per_m_K": null}, "structure": {"cell": {"a": 3.882, "c": 11.889}, "sites": [["La", "2a", 0, 0, 0], ["Au", "2c", "1/3", "2/3", 0.25], ["O", "4f", "1/3", "2/3", 0.0817]], "relaxed_in": "r²SCAN", "starting_structure": "a calculated one from the Materials Project"}, "ground_state": {"method": "r²SCAN", "program": "dft", "energy_above_hull_meV_per_atom": 62, "magnetic_order": "none"}, "notes_on_the_results": {"notes": ["The conductivity isn't settled, since the fitted force constants give imaginary phonons, among them one of 9i cm⁻¹ at K (in the Brillouin zone of P6_3/mmc), with 60% of its kinetic energy on La and 35% on Au, which may be the fit's error or a real instability.", "With the imaginary modes simply left out, phono3py gives 6.3 W/(m K) at 300 K, as a mean over directions, with principal values from 5.7 to 7.5. That is by relaxation times and tunnelling, and without four-phonon scattering. It may be far off, and counts as no value. In our test in DFT, five real crystals with modes of up to 110i cm⁻¹ came out at 0.3 to 1.9 times their measured conductivities.", "In its harmonic spectrum, by frozen waves, a mode at Γ or on the zone's boundary is too soft, beside the calculation's noise, to be sure of its frequency or that it's real."]}, "run_times": {"this_property": ["Drawing of randomly displaced supercells: 1 s on 4 vCPUs (AMD EPYC).", "r²SCAN single point, 82 runs: from 5 s (24 atoms, 4 k-points) to 88 s (24 atoms, 18 k-points) on 4 vCPUs, summing to 22 min.", "r²SCAN DFPT permittivity and Born charges with their ground state (8 atoms, 147 k-points, further k-points of its own for the field's response): 14 s on 16 vCPUs (AMD EPYC).", "phono3py, harmonic phonons, after a fit of force constants to given forces (8 atoms, 1,445 q-points): 11 s on 16 vCPUs (Intel Xeon).", "phono3py, phonon Boltzmann transport by relaxation times with three-phonon scattering, after a fit of force constants to given forces (8 atoms, 1,445 q-points): 1.7 min on 16 vCPUs (Intel Xeon).", "Together these used 2.0 vCPU-hours."]}}